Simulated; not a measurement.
{"formula": "C2H7NaO4S2", "space_group": "Pna2_1", "property": "spin–orbit splittings at the band edges", "method": {"name": "r²SCAN with spin–orbit coupling", "program": "dft", "known_error": "In our tests on 11 semiconductors with no atom heavier than tellurium, r²SCAN's split-off energies were typically 5% under the measured ones (in Carrier and Wei, arXiv:cond-mat/0403409), while its gaps are usually too narrow, and its spin splittings have had only one test against measurement (Sakano et al., arXiv:1205.3005)."}, "notes": ["The bands, and so the gap, were made self-consistent with spin–orbit coupling, with no atom moved.", "The remaining notes are on the crystal's structure and ground state.", "The gap in r²SCAN+rVV10 is typically 20 to 30% too narrow, by our tests."], "values": {"r²SCAN_gap_without_the_coupling_eV": 4.86, "r²SCAN_gap_with_the_coupling_eV": 4.86, "valence_top_at": "Γ", "conduction_bottom_at": "Γ", "valence_spin_splitting_meV": 0, "valence_spin_splitting_coefficient_α_eV_Å": "under 0.05", "conduction_spin_splitting_meV": 0, "conduction_spin_splitting_coefficient_α_eV_Å": "under 0.05"}, "structure": {"cell": {"a": 23.352, "b": 4.898, "c": 6.035}, "sites": [["Na", "4a", 0.2353, 0.1773, 0], ["H", "4a", 0.0131, 0.9232, -0.007], ["H", "4a", 0.0791, 1.0012, 0.7186], ["H", "4a", 0.0845, 0.2277, 0.3367], ["H", "4a", 0.0804, 0.3285, 0.8399], ["H", "4a", 0.0948, 0.546, 0.4724], ["H", "4a", 0.1699, 0.7152, 0.8771], ["H", "4a", 0.1692, 0.7169, 0.1312], ["C", "4a", 0.0686, 0.2155, 0.6907], ["C", "4a", 0.0996, 0.3252, 0.4888], ["O", "4a", 0.164, 0.8344, 0.0035], ["O", "4a", 0.1825, 0.9664, 0.5026], ["O", "4a", 0.1958, 0.3957, 0.7019], ["O", "4a", 0.1983, 0.3933, 0.3015], ["S", "4a", 0.0088, 0.747, 0.1641], ["S", "4a", 0.1743, 0.261, 0.5]], "relaxed_in": "r²SCAN+rVV10", "starting_structure": "a measured one from the Crystallography Open Database"}, "ground_state": {"method": "r²SCAN+rVV10", "program": "dft", "energy_above_hull_meV_per_atom": 94, "magnetic_order": "none"}, "notes_on_the_results": {"notes": ["Without the coupling, neither edge is a threefold level that lies clear of the other bands, so no split-off energy is given.", "Spins at the valence edge: the band's two branches lie within 1 meV of each other. Near Γ they have no splitting that is linear in k, or one with a coefficient under 0.05 eV Å. The fit gives about 0.029, which is too small to be resolved here.", "Spins at the conduction edge: the band's two branches lie within 1 meV of each other. Near Γ they have no splitting that is linear in k, or one with a coefficient under 0.05 eV Å. The fit gives about 0.016, which is too small to be resolved here."]}, "run_times": {"this_property": ["r²SCAN single point, 2 runs (64 atoms): 8 s (18 k-points) and 20 s (60 k-points) on 16 vCPUs (AMD EPYC).", "r²SCAN single point with band energies, 3 runs (64 atoms, 18 k-points): from 12 s (bands at 9 k-points) to 34 s (bands at 58 k-points) on 16 vCPUs (AMD EPYC), summing to 63 s.", "r²SCAN+SOC single point with band energies (64 atoms, 18 k-points, with a search for the band edges over many further k-points): 3.8 min on 16 vCPUs (AMD EPYC).", "Together these used 86 vCPU-minutes."]}}